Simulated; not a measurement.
{"formula": "Y2ZnMnO6", "space_group": "P2_1/c", "property": "a calculation that gave no result", "of": {"calculation": "magnetocrystalline anisotropy", "settings": {"functional": "r2SCAN", "self-consistent": false}}, "method": {"name": "magnetocrystalline anisotropy, for the crystal as relaxed in r²SCAN+U (U = 1.7 eV on Mn)", "program": "dft"}, "notes": ["The remaining notes are on the crystal's structure and ground state.", "In our tests on oxides, the gap in r²SCAN with a U missed measured ones by 0.5 eV on average, and was about as often too wide as too narrow.", "r²SCAN+U can choose the wrong magnetic order, or give one to a crystal that really has none."], "structure": {"cell": {"a": 5.246, "b": 5.579, "c": 9.141, "beta": 124.71}, "sites": [["Y", "4e", 0.2298, 0.0713, 0.7487], ["Zn", "2a", 0, 0, 0], ["Mn", "2d", 0.5, 0, 0.5], ["O", "4e", 0.1518, 0.184, 0.4478], ["O", "4e", 0.2627, 0.7095, 0.4416], ["O", "4e", 0.3685, 0.0381, 0.2599]], "relaxed_in": "r²SCAN+U (U = 1.7 eV on Mn)", "starting_structure": "a calculated one from the Alexandria database"}, "ground_state": {"method": "r²SCAN+U", "program": "dft", "energy_above_hull_meV_per_atom": 0, "magnetic_order": "ferromagnetic"}, "notes_on_the_results": {"notes": ["The anisotropy is not settled, since second variation comes out unstable, and self-consistent runs alone aren't made for an order of so low a symmetry. The finest k-mesh has 54 points, with a smearing of 0.05 eV. An unstable response may be the method's fault, or the calculated collinear order may be no minimum."]}, "run_times": {"this_calculation": ["r²SCAN single point with force-theorem magnetic anisotropy, stopped by an error, 3 runs (20 atoms, 54 k-points, spin-polarised): 27 to 52 s each on 16 vCPUs (AMD EPYC), summing to 1.8 min.", "r²SCAN single point (20 atoms, 54 k-points, spin-polarised): 52 s on 4 vCPUs (AMD EPYC).", "pymatgen, Ewald sums of magnetic dipoles: 1 s on 4 vCPUs (AMD EPYC).", "Together these used 32 vCPU-minutes."]}}